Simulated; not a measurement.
{"subject": "Diffusion of one Co adatom on fcc Co(111)", "series": ["Adatoms on fcc Co(111), in which the adatom changes", "Co adatoms on metals' close-packed faces, in which the substrate's metal changes", "Metals' own adatoms on metals' close-packed faces, in which the metal changes"], "substrate": "The cell has Co₆₄ and one adatom, in 10.06 × 10.06 Å at 60°, and is 21.9 Å high. It was cut from the fcc crystal (a = 3.557 Å in RPBE), with close-packed rows along x, and its lowest 32 atoms are held. In RPBE the slab's moments of over 0.3 μB are all parallel. The clean slab was relaxed in each semilocal method, also from one random shake, which found nothing lower by over 0.02 eV. No other reconstruction was tried, whatever the real face does.", "method": {"RPBE": "Plane-wave PAW in the DFT code, with a cutoff of 420 eV (the middle of a smooth one), 3 × 3 k-points centred on Γ, Gaussian smearing of 0.15 eV extrapolated to zero, and a dipole correction. Spin is collinear, with a free moment. Each site and saddle is converged to 0.03 eV/Å on DFT's own forces, and each saddle's DFT curvature along its path is negative or nearly zero, unless a doubt says otherwise. Forces had an SCF tolerance of 1e-6 eV an atom, which is looser than the default. Each energy had the default, and the program's search for lower electronic states. In a magnetic slab that search keeps the order of the slab's moments.", "r²SCAN+rVV10": "Converged in the same way at its own lattice constant (-1.5%), with a cutoff of 510 eV. RPBE's points didn't give its barriers, so it had a search of its own, from those paths.", "search": "The learned potential PET-OMat-S v1.0.0, corrected to this case's 12 RPBE points, proposed the structures. From 6 unlike places it found 2 sites and traced 2 paths between sites, and 4 exchanges with one surface atom, of which DFT followed the lowest if it came within about 0.6 eV of the hops. Every energy here is DFT's, but which sites a saddle joins, and the stability of each point in other directions, rest on that corrected potential.", "left_out": "The energies have no zero-point or thermal part, and no spin–orbit coupling. The cell is neutral, and the surface has no defects but those named."}, "known_errors": ["Against 87 measured barriers on flat faces, mostly of metals, r²SCAN+rVV10's median error is 26% (0.08 eV), more often too high than too low, which misses our mark of 20%. Between cases that share an adatom or a substrate and differ by over 0.1 eV, it has the right order in 169 of 186 pairs, with a mean error of 47% of the mean difference. The measurements have errors too, and those of different laboratories sometimes differ severalfold. On the 67 that all three have, the median errors are 25% in r²SCAN+rVV10, 26% in PBEsol and 19% in RPBE.", "Against 26 measured adsorption energies of metal atoms, nearly all on metals, r²SCAN+rVV10's median error is 26% (0.53 eV; always guessing the measured median gives 15%), and it binds too strongly in 21. That misses our mark of 10%.", "A harder search from other starts, begun on another potential, was made for 24 random cases of this sort. It changed none of 31 barriers by over 0.03 eV, and 2 more had a value in only one of the searches. Rearranged structures are only met by chance, and it met one over 0.1 eV below the usual search's lowest in 1 of those cases. In one its lowest site was 1.6 eV (20%) higher.", "In 15 random cases on flat metals, two more layers with a finer k-mesh and more vacuum changed barriers by a mean of 0.01 eV (2% of their mean size) and at most 0.03 eV, and adsorption energies by a mean of 0.04 eV (1% or less of their mean size) and at most 0.14 eV. In 1 case the larger cell gave no barrier. In one more the two cells' lowest sites were unlike structures, 2.8 eV apart.", "In 11 random cases on flat metals, a wider cell changed barriers by a mean of 0.01 eV (3% of their mean size) and at most 0.07 eV, and adsorption energies by a mean of 0.04 eV (1% of their mean size) and at most 0.11 eV. In one more the two cells' lowest sites were unlike structures, 1.1 eV apart."], "meanings": "An adsorption energy is from the clean slab and the free atom, and is negative where the atom binds. A barrier for hopping is the highest saddle on the lowest route that was found from the adatom's lowest site to a copy of it, less that site's energy. A structure counts as rearranged, and not as a site, if an atom of the slab has left its place, or if the adatom lies over 2 Å below where it would touch the slab from above (by covalent radii).", "energies_eV": {"barrier for hopping, in the easiest direction": {"RPBE": 0.128, "r²SCAN+rVV10": 0.046}, "adsorption energy": {"RPBE": -3.457, "r²SCAN+rVV10": -4.119}}, "rates_per_second": {"about": "At 25, 100, 250 and 400 °C, for crossing one copy of that saddle from the site that its barrier counts from, by transition-state theory with no tunnelling or recrossing. Every method takes RPBE's prefactors, which treat the adatom alone, on a held slab, as a quantum harmonic oscillator. The prefactors haven't been checked against measurements, and an error of 0.1 eV in a barrier changes a rate 49-fold at 25 °C and 5.6-fold at 400 °C.", "hopping, in the easiest direction": {"prefactor": "2.6e12, 2.6e12, 2.6e12, 2.6e12 (from vibrations of 3.3, 3.3 and 6.8 THz at the site, and 4.1 and 6.7 THz across the saddle)", "RPBE": "1.8e10, 4.9e10, 1.5e11, 2.9e11", "r²SCAN+rVV10": "4.4e11, 6.3e11, 9.5e11, 1.2e12"}}, "routes_in_RPBE": {"barrier for hopping, in the easiest direction": "Routes of this height span the whole plane. On the corrected potential one of them has 2 moves, of 1.5 and 1.5 Å, and advances by (1.3, 2.2) Å."}, "sites_and_saddles_in_RPBE": {"lowest site": {"place": "an hcp hollow (above an atom of the second layer)", "nearest_neighbours_A": "3 Co at 2.27", "height_over_the_clean_slab's_outermost_atom_A": 1.73, "most_displaced_atom_of_the_slab": "Co, by 0.06 Å", "adatom's_Bader_charge_e": 0.07, "adatom's_Hirshfeld_moment_muB_along_the_top_layer's": 2.15, "change_in_the_work_function_eV": -0.48, "atoms_around_the_adatom_A": "Co 0.00 0.00 0.00; Co -1.31 0.75 -1.70; Co 1.31 0.75 -1.70; Co 0.00 -1.51 -1.70; Co 0.00 2.89 -1.70; Co -2.51 -1.45 -1.70; Co 2.51 -1.45 -1.70; Co 0.00 0.00 -3.69"}, "saddle of the hop": {"energy_over_the_lowest_site_eV": 0.128, "place": "a bridge", "nearest_neighbours_A": "2 Co at 2.23, 1 Co at 2.56", "height_over_the_clean_slab's_outermost_atom_A": 1.74, "most_displaced_atom_of_the_slab": "Co, by 0.11 Å", "adatom's_Bader_charge_e": 0.06, "adatom's_Hirshfeld_moment_muB_along_the_top_layer's": 2.18, "change_in_the_work_function_eV": -0.5, "adatom's_rough_share_of_the_motion_along_the_path": 0.95, "atoms_around_the_adatom_A": "Co 0.00 0.00 0.00; Co -1.35 -0.17 -1.77; Co 1.35 -0.17 -1.77; Co 0.00 1.96 -1.64; Co 0.00 -2.30 -1.66; Co -2.52 2.02 -1.73; Co 2.52 2.02 -1.73; Co 0.00 -0.90 -3.72; Co -2.53 -2.35 -1.74; Co 2.53 -2.35 -1.74; Co -1.26 1.30 -3.72; Co 1.26 1.30 -3.72; Co -3.79 -0.16 -1.75; Co 3.79 -0.16 -1.75"}, "other site 1": {"energy_over_the_lowest_site_eV": 0.095, "place": "an fcc hollow (above no atom of the second layer)", "nearest_neighbours_A": "1 Co at 2.29, 2 Co at 2.30", "height_over_the_clean_slab's_outermost_atom_A": 1.77, "most_displaced_atom_of_the_slab": "Co, by 0.05 Å", "adatom's_Bader_charge_e": 0.07, "adatom's_Hirshfeld_moment_muB_along_the_top_layer's": 2.17, "change_in_the_work_function_eV": -0.51, "atoms_around_the_adatom_A": "Co 0.00 0.00 0.00; Co -1.30 -0.75 -1.74; Co 1.30 -0.75 -1.74; Co 0.00 1.50 -1.74; Co 0.00 -2.90 -1.74; Co -2.51 1.45 -1.74; Co 2.51 1.45 -1.74; Co 0.00 -1.45 -3.74; Co -1.26 0.73 -3.74; Co 1.26 0.73 -3.74"}}, "in_the_other_searches": {"r²SCAN+rVV10": {"lowest site": {"place": "an fcc hollow (above no atom of the second layer)", "nearest_neighbours_A": "2 Co at 2.26, 1 Co at 2.27", "size_of_the_adatom's_moment_muB": 2.3}, "saddle of the easiest hop": {"place": "a bridge", "nearest_neighbours_A": "2 Co at 2.19, 1 Co at 2.53", "size_of_the_adatom's_moment_muB": 2.31}}}, "clean_surface": {"work_function_eV": {"RPBE": 4.82, "r²SCAN+rVV10": 5.2}, "top_layer's_d_band_centre_from_the_Fermi_level_eV": {"RPBE": {"Co": -1.34}}, "largest_Hirshfeld_moment_of_an_atom_muB": {"RPBE": 1.76, "r²SCAN+rVV10": 1.86}}, "free_atom": {"moment_muB": {"RPBE": 3.0, "r²SCAN+rVV10": 3.0}}, "run_times": ["r²SCAN+rVV10 relaxation of a bulk metal in the DFT code (1 atoms): 13 s on 8 vCPUs (AMD EPYC).", "r²SCAN+rVV10 relaxation of a clean slab (64 atoms): 470 s on 16 vCPUs (AMD EPYC).", "RPBE relaxation of a bulk metal in the DFT code (1 atoms): 6 s on 8 vCPUs (AMD EPYC).", "RPBE relaxation of a clean slab, 2 runs (64 atoms): 52 to 285 s each on 16 vCPUs (Intel Xeon).", "search for sites and paths on the learned potential PET-OMat-S v1.0.0 (65 atoms): 109 s on 8 vCPUs (AMD EPYC).", "RPBE single points that steer the search in the DFT code, 3 runs (65 atoms): 76 to 157 s each on 16 vCPUs (AMD EPYC 9755, Intel Xeon 6975P-C).", "search for sites and paths on the learned potential PET-OMat-S v1.0.0, corrected to the DFT points so far, 4 runs (65 atoms): 101 to 275 s each on 8 vCPUs (AMD EPYC).", "RPBE points that settle a minimum, and its search for lower states, in the DFT code, 2 runs (65 atoms): 355 to 925 s each on 16 vCPUs (AMD EPYC, Intel Xeon).", "RPBE points that settle a saddle, and its search for lower states, in the DFT code (65 atoms): 244 s on 16 vCPUs (AMD EPYC).", "RPBE single point of a clean slab, with the search for lower states, in the DFT code (64 atoms): 154 s on 16 vCPUs (AMD EPYC).", "RPBE states of a free atom in the DFT code (1 atoms): 30 s on 8 vCPUs (AMD EPYC).", "RPBE single points for the adatom's vibrations in the DFT code, 2 runs (65 atoms): 363 to 395 s each on 16 vCPUs (AMD EPYC, Intel Xeon).", "r²SCAN+rVV10 single point of a clean slab, with the search for lower states, in the DFT code (64 atoms): 532 s on 16 vCPUs (Intel Xeon).", "r²SCAN+rVV10 states of a free atom in the DFT code (1 atoms): 152 s on 8 vCPUs (AMD EPYC).", "r²SCAN+rVV10 points that settle a minimum, and its search for lower states, in the DFT code, 2 runs (65 atoms): 566 to 826 s each on 16 vCPUs (AMD EPYC, Intel Xeon).", "r²SCAN+rVV10 points that settle a saddle, and its search for lower states, in the DFT code (65 atoms): 923 s on 16 vCPUs (AMD EPYC).", "r²SCAN+rVV10 single points that steer the search in the DFT code (65 atoms): 392 s on 16 vCPUs (Intel Xeon)."]}